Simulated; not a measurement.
{"formula": "Y3ZnAl2", "space_group": "P4/mmm", "property": "plasma frequency and Fermi velocity", "method": {"name": "r²SCAN", "program": "The DFT code and BoltzTraP2 26.3.1", "known_error": "In our tests on 28 metals, its plasma frequencies missed the measured ones by 13% in the median and were mostly too high, most of all in the magnets Fe and FeSn, at 1.7 and 2.6 times the measured."}, "notes": ["BoltzTraP2 interpolated the bands from 945 irreducible k-points. The sums over the Fermi surface are at 300 K, without spin–orbit coupling. The plasma frequency is Drude's, unscreened. All electrons are taken to have one mean free path λ, which isn't calculated. Correlations that make electrons heavier are left out."], "structure": {"cell": {"a": 3.557, "c": 10.994}, "sites": [["Y", "1a", 0, 0, 0], ["Y", "2g", 0, 0, 0.3399], ["Zn", "1d", 0.5, 0.5, 0.5], ["Al", "2h", 0.5, 0.5, 0.1716]], "relaxed_in": "r²SCAN", "starting_structure": "a calculated one from the Alexandria database"}, "values": {"plasma_frequency_eV": 3.3, "rms_fermi_velocity_1e5_m_per_s": 4.63, "resistivity_times_mean_free_path_1e-16_ohm_m2": 23.3, "lowest_plasma_frequency_eV": 2.83, "highest_plasma_frequency_eV": 3.51, "resistivity_times_mean_free_path_along_best_axis_1e-16_ohm_m2": 20.4, "resistivity_times_mean_free_path_along_worst_axis_1e-16_ohm_m2": 32.4}, "ground_state": {"method": "r²SCAN", "program": "dft", "energy_above_hull_meV_per_atom": 15, "magnetic_order": "none"}, "notes_on_the_results": {"notes": ["The plasma frequency is 3.51 eV in the ab plane and 2.83 along c, with a root mean square of 3.30. On their own k-mesh, these sums have 0.45 states per eV and atom at the Fermi level.", "The resistivity times λ is 20.4 × 10⁻¹⁶ Ω m² in the ab plane and 32.4 along c, with a harmonic mean of 23.3."]}, "run_times": {"this_property": ["r²SCAN single point with band energies, 2 runs (6 atoms, 324 k-points): 9 s (bands at 60 k-points) and 10 s (bands at 156 k-points) on 4 vCPUs (AMD EPYC).", "r²SCAN single point with band energies, 5 runs (6 atoms, 324 k-points): from 6 s (bands at 355 k-points) to 11 s (bands at 945 k-points) on 16 vCPUs (AMD EPYC), summing to 39 s.", "BoltzTraP2, band interpolation and Boltzmann transport, 4 runs (6 atoms, 6 bands): from 7 s (60 irreducible k-points) to 15 s (945 irreducible k-points) on 4 vCPUs (AMD EPYC), summing to 40 s.", "Together these used 14 vCPU-minutes."]}}